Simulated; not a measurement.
{"formula": "Yb5Pt2", "space_group": "C2/c", "property": "plasma frequency and Fermi velocity", "method": {"name": "r²SCAN", "program": "The DFT code and BoltzTraP2 26.3.1", "known_error": "In our tests on 28 metals, its plasma frequencies missed the measured ones by 13% in the median and were mostly too high, most of all in the magnets Fe and FeSn, at 1.7 and 2.6 times the measured."}, "notes": ["BoltzTraP2 interpolated the bands from 1214 irreducible k-points. The sums over the Fermi surface are at 300 K, without spin–orbit coupling. The plasma frequency is Drude's, unscreened. All electrons are taken to have one mean free path λ, which isn't calculated. Correlations that make electrons heavier are left out.", "The remaining notes are on the crystal's structure and ground state.", "r²SCAN binds trivalent Yb too weakly, by about 0.6 eV for each Yb atom beyond its usual error, and divalent YbCl₂ by 0.4, in our tests against measurement. It also puts Yb's filled 4f levels too high, which narrows the gap of a compound of divalent Yb or closes it."], "caution": "The crystal's structure or ground state is in some doubt; see the notes after the results.", "structure": {"cell": {"a": 15.713, "b": 6.432, "c": 7.465, "beta": 97.54}, "sites": [["Yb", "4e", 0, 0.0829, 0.25], ["Yb", "8f", 0.0898, 0.3852, 0.9211], ["Yb", "8f", 0.2189, 0.08, 0.3185], ["Pt", "8f", 0.1096, 0.2081, 0.5813]], "relaxed_in": "r²SCAN", "starting_structure": "a calculated one from the Materials Project"}, "values": {"plasma_frequency_eV": 1.76, "rms_fermi_velocity_1e5_m_per_s": 1.99, "resistivity_times_mean_free_path_1e-16_ohm_m2": 33.7, "lowest_plasma_frequency_eV": 1.5, "highest_plasma_frequency_eV": 2.03, "resistivity_times_mean_free_path_along_best_axis_1e-16_ohm_m2": 26.1, "resistivity_times_mean_free_path_along_worst_axis_1e-16_ohm_m2": 44.0}, "ground_state": {"method": "r²SCAN", "program": "dft", "energy_above_hull_meV_per_atom": 0, "magnetic_order": "none"}, "notes_on_the_results": {"notes": ["The plasma frequency is 2.03 eV at 13° from the normal to the ab plane, 1.71 along b and 1.50 at 13° from a, with a root mean square of 1.76. On their own k-mesh, these sums have 0.80 states per eV and atom at the Fermi level.", "The resistivity times λ is 26.1 × 10⁻¹⁶ Ω m² at 11° from the normal to the ab plane, 35.8 along b and 44.0 at 11° from a, with a harmonic mean of 33.7.", "The remaining notes are on the crystal's structure and ground state.", "Spin–orbit coupling takes the ground state's density of states at the Fermi level from 0.87 to 4.87 per eV per atom. So large a change may come from a sharp peak, and is then unreliable."]}, "run_times": {"this_property": ["r²SCAN single point with band energies, 10 runs (14 atoms, 120 k-points): from 23 s (bands at 65 k-points) to 80 s (bands at 320 k-points) on 16 vCPUs (AMD EPYC), summing to 8.8 min.", "BoltzTraP2, band interpolation and Boltzmann transport, 4 runs (14 atoms, 74 bands): from 11 s (163 irreducible k-points) to 25 s (1,214 irreducible k-points) on 4 vCPUs (AMD EPYC), summing to 65 s.", "Together these used 2.4 vCPU-hours."]}}